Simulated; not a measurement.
{"formula": "TiAu4", "space_group": "I4/m", "property": "surface energy and work function", "of": {"face": "(1 0 1)", "terminations": ["Au, with Ti at 0.70 Å beneath it as cut", "Au, with Au at 0.72 Å beneath it as cut"]}, "method": {"name": "r²SCAN on a slab", "program": "dft", "known_error": "In our r²SCAN tests on four faces of Fe and Ni, work functions were 0.25 to 1.0 eV too low, and Fe's mean surface energy matched measurement; other magnets' are untested."}, "notes": ["The slab was started in the crystal's magnetic order, and no other was tried at the face.", "The surface stress is rough: in our test on one face of a metal, it went from 0.8 to 1.9 N/m with the mesh and the thickness.", "The moments are sizes, for each element's outermost atoms, however deep those lie. Each is within a sphere whose radius is about 0.4 of its atom's shortest bond, so a change in that bond at the face changes the value by that alone.", "The cut breaks 32.1 Au–Au (2.81 to 2.92 Å) and 20.1 Ti–Au (2.85 to 2.90 Å) bonds per nm², for the two new faces together.", "The slab's two sides differ, so its energy and stress are their means, and any pair of numbers is in the order of the terminations.", "The slab is bare and stoichiometric. A learned potential (PET-OMat) chose its cut and starting positions, from which r²SCAN relaxed it, with its middle held. A reconstruction may have been missed, and no other thickness was tried.", "The values leave out spin–orbit coupling."], "caution": "The crystal's structure or ground state is in some doubt; see the notes after the results.", "structure": {"cell": {"a": 6.511, "c": 4.008}, "sites": [["Ti", "2a", 0, 0, 0], ["Au", "8h", 0.2061, 0.3949, 0]], "relaxed_in": "r²SCAN", "starting_structure": "a calculated one from the Materials Project", "slab": {"atoms": 40, "thickness_A": 13.7, "surface_cell": {"a": 6.51, "b": 7.65, "gamma": 90.0}}}, "values": {"mean_surface_energy_J_per_m2": 1.48, "work_function_eV": [4.68, 5.01], "mean_tensile_surface_stress_averaged_over_directions_N_per_m": 1.8, "outer_atoms_move_out_from_slab_middle_A": [{"Au": -0.11}, {"Au": -0.31}], "moment_within_spheres_of_topmost_atoms_μB": [{"Ti": 0.95}, {"Ti": 0.19}], "their_moment_within_spheres_in_the_crystal_μB": [{"Ti": 0.57}, {"Ti": 0.57}]}, "ground_state": {"method": "r²SCAN", "program": "dft", "energy_above_hull_meV_per_atom": 0, "magnetic_order": "antiferromagnetic"}, "notes_on_the_results": {"notes": ["Another cut of this face gives 1.46 J/m², as the mean of its two sides.", "Another cut of this face gives 1.49 J/m².", "The remaining notes are on the crystal's structure and ground state.", "Learned potentials relaxed some other structures of this formula and put them higher, and DFT didn't calculate them, so one may still be lower.", "Only some starts reach its moments, and DFT often gives such a metal moments that the real one lacks, so this one's may not be real."]}, "run_times": {"this_property": ["The learned potential PET-OMat, first guess at the structure, which DFT may not use (10 atoms): 7 s on 4 vCPUs (AMD EPYC).", "The learned potential PET-OMat, screening and relaxations of candidate slabs, 3 runs (at most 96 atoms): from 39 s (1 face) to 1.8 min (15 faces) on 16 vCPUs, summing to 3.2 min.", "r²SCAN relaxation in a fixed cell, 6 runs (spin-polarised, cell with vacuum): from 5.8 min (30 atoms, 36 k-points, 4 steps) to 2.2 h (40 atoms, 30 k-points, 6 steps) on 16 vCPUs, summing to 6.7 h.", "r²SCAN single point, 4 runs (spin-polarised, cell with vacuum): from 7.9 min (50 atoms, 48 k-points) to 38 min (40 atoms, 72 k-points) on 32 vCPUs (AMD EPYC), summing to 83 min.", "r²SCAN single point, 4 runs (spin-polarised): from 72 s (10 atoms, 1,260 k-points) to 11 min (30 atoms, 84 k-points, cell with vacuum) on 16 vCPUs, summing to 18 min.", "Together these used 157 vCPU-hours.", "These runs were for 5 cuts of its faces together."]}}